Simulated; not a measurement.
{"formula": "ZnTiNb2O8", "space_group": "P2", "property": "lattice thermal conductivity", "of": {"temperature_K": 600}, "method": {"name": "the phonons' Boltzmann equation with three-phonon, four-phonon and isotope scattering, and wave-like tunnelling between branches, on forces from r²SCAN", "program": "The DFT code, phono3py 4.13 and FourPhonon 1.3, with our own scripts for the force constants", "known_error": "In our tests near 300 K, some in PBEsol, crystals that were too anharmonic for this method or had imaginary modes came out at 0.3 to 4 times the measured value."}, "notes": ["The crystal is taken as perfectly ordered, and any mixing of its elements on one kind of site, as in a solid solution, would usually lower the conductivity, and greatly if their masses differ widely.", "An element's sites are numbered in the order in which the structure lists them.", "Wavevectors q are in the reciprocal axes of the conventional cell.", "The remaining notes are on the crystal's structure and ground state.", "The gap in r²SCAN is typically 20 to 30% too narrow, by our tests."], "caution": "Some of these results are doubtful; see the notes after them.", "values": {"conductivity_W_per_m_K": null}, "structure": {"cell": {"a": 4.699, "b": 5.687, "c": 4.958, "beta": 91.54}, "sites": [["Zn", "1a", 0, 0, 0], ["Ti", "1c", 0.5, 0.4727, 0], ["Nb", "1b", 0, 0.6172, 0.5], ["Nb", "1d", 0.5, 0.1098, 0.5], ["O", "2e", 0.2255, 0.9125, 0.3399], ["O", "2e", 0.2428, 0.6777, 0.8198], ["O", "2e", 0.2627, 0.4213, 0.3197], ["O", "2e", 0.291, 0.2021, 0.8141]], "relaxed_in": "r²SCAN", "starting_structure": "a calculated one from the Materials Project"}, "ground_state": {"method": "r²SCAN", "program": "dft", "energy_above_hull_meV_per_atom": 23, "magnetic_order": "none"}, "notes_on_the_results": {"notes": ["The conductivity isn't settled, since at 600 K the calculated widths of its phonons are on average 9.0% of their frequencies, and we trust this perturbation theory only up to 8%. The fitted force constants give no imaginary phonon.", "The solution itself came to 2.17 W/(m K), as a mean over directions. That and the figures below may be far off, and count as no values. In our tests, crystals that were too anharmonic mostly came out at 0.4 to 0.9 times their measured conductivities, but CuI at 4 times. The force constants were fitted to the forces in 142 randomly displaced supercells, with Born charges found by perturbation theory with r²SCAN.", "By direction, the solution came to 2.22 W/(m K) along a, 1.42 along b and 2.86 along c, and its principal values are 1.42, 2.17 and 2.92. The lowest lies along b.", "The heat capacity is 3.46 MJ/(m³ K). In displacements as large as classical thermal motion's, the cubic forces are 21% of the harmonic ones. The strongest bonds set that figure, which says little of a loosely held atom. Over all the modes, most of which carry little heat, the phonons' widths are on average 9.0% of their frequencies. Four-phonon collisions make 21% of the scattering of those that carry the heat.", "Half of the heat is carried by phonons below 73 cm⁻¹, and nine tenths below 292, in a spectrum that reaches 858. Half is carried by free paths of over 4.3 nm, in modes that hold 0.82% of the heat capacity. Half is carried by phonons that are faster than 3.0 km/s, and half by those that live longer than 1.3 ps. These medians follow whichever modes still carry the heat, so more scattering can raise them. Those figures are of the mean over directions. In the worst one, half of the heat is carried by modes that hold 0.28% of the heat capacity, and the carriers' velocities have a median component that way of 2.0 km/s, and their lifetimes a median of 1.9 ps. In the best, those are 0.82%, 2.3 km/s and 1.3 ps.", "By frequency, in steps of 50 cm⁻¹ from zero, the shares of the heat are 25, 38, 11, 8, 4, 4, 2, 1 and 1%, with 5% above 450. By branch, counted from the lowest at each wavevector, the first 6 carry 19, 25, 22, 3, 4 and 4%, and the other 30 together 24%.", "These are the 8 modes with the largest shares of the heat on this mesh of 729 wavevectors, each with its number of equivalent wavevectors, its frequency, speed and lifetime, and their joint share: branch 3 at q = (1/9, 0, 0), ×2, 59 cm⁻¹, 7.1 km/s, 5.5 ps, 4.4%; branch 3 at q = (0, 0, 1/9), ×2, 56 cm⁻¹, 7.1 km/s, 4.7 ps, 3.5%; branch 3 at q = (0, 1/9, 0), ×2, 42 cm⁻¹, 6.4 km/s, 5.7 ps, 2.8%; branch 3 at q = (0, 1/9, 1/9), ×4, 67 cm⁻¹, 6.4 km/s, 2.6 ps, 2.6%; branch 1 at q = (0, 0, 1/9), ×2, 26 cm⁻¹, 3.5 km/s, 12 ps, 2.2%; branch 2 at q = (0, 0, 1/9), ×2, 30 cm⁻¹, 4.0 km/s, 9.1 ps, 2.1%; branch 3 at q = (1/9, 1/9, 0), ×4, 69 cm⁻¹, 6.4 km/s, 1.9 ps, 1.9%; branch 1 at q = (1/9, 1/9, 0), ×4, 31 cm⁻¹, 3.2 km/s, 6.5 ps, 1.6%. The modes nearest Γ also stand for the longer waves that the mesh misses, so their shares, and those of the lowest frequencies, depend on the mesh. The four-phonon rates are sampled at random, so the lifetime and share of a mode that is scattered mostly that way can be far off.", "It would be 15% higher without four-phonon scattering, the same with one isotope of each element, and the same by relaxation times, which treat every collision as resisting the flow. Tunnelling between modes gives 49% of it, or 1.1 W/(m K), which is left out of the shares of the heat above. Our own correction for the longest sound waves, which phono3py's mesh samples poorly, gives 7% of the conductivity. In grains of 100 nm, whose walls scatter every phonon, it is 2.05 W/(m K), or 94% as much. That includes 1.1 W/(m K) of tunnelling, which was calculated again with the walls' scattering added to the modes' widths. Of the heat in those grains, tunnelling aside, half is carried below 82 cm⁻¹ and nine tenths below 307, and the lowest three branches carry 62%. With tunnelling, the conductivity within such a grain is 2.09 W/(m K) along a, 1.35 along b and 2.70 along c. Tunnelling isn't calculated again for the mean values without four-phonon scattering and with one isotope of each element, but is held at 1.1 W/(m K).", "By the fitted force constants, the lowest optical mode at Γ is 86 cm⁻¹, with 46% of its kinetic energy on Nb (30% on Nb1 and 16% on Nb2), 30% on Ti, 13% on O and 11% on Zn; and the lowest mode of the waves that double the cell, at q = (1/2, 0, 1/2), is 46 cm⁻¹, with 45% of its kinetic energy on Nb (44% on Nb1), 33% on Zn and 18% on Ti. A mode can be low because its atoms are heavy, so these shares needn't show which atom is held most loosely.", "At 600 K its phonons are strongly damped. Heat then also shifts their frequencies, which is left out, and can change the value by a third or more.", "A separate calculation of its harmonic spectrum, by frozen waves, found no imaginary mode at its own wavevectors."]}, "run_times": {"this_property": ["Drawing of randomly displaced supercells: 3 s on 4 vCPUs (AMD EPYC).", "r²SCAN single point, 42 runs: from 6 s (60 atoms, 2×2×2 k-mesh) to 15 s (60 atoms, 12 k-points) on 16 vCPUs (AMD EPYC), summing to 6.9 min.", "r²SCAN single point, 104 runs: from 11 s (48 atoms, 4 k-points) to 25 s (60 atoms, 6 k-points) on 4 vCPUs (AMD EPYC), summing to 31 min.", "r²SCAN DFPT permittivity and Born charges with their ground state (12 atoms, 72 k-points, further k-points of its own for the field's response): 21 s on 4 vCPUs (Intel Xeon 6975P-C).", "phono3py and FourPhonon, phonon Boltzmann transport with three-phonon scattering and randomly sampled four-phonon processes, after a fit of force constants to given forces (12 atoms, 729 three-phonon q-points): 8.3 min on 16 vCPUs (AMD EPYC).", "Together these used 6.1 vCPU-hours."]}}